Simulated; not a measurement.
{"formula": "ZnSiO3", "space_group": "C2/c", "property": "point defect", "of": {"defect": "O vacancy", "site": ["O", "8f", 0.1231, 0.0865, 0.644]}, "method": {"name": "DD-RSH-CAM supercell at one k-point, with the atoms held where r²SCAN left them after a search in PBEsol, and corrected for its size", "program": "VASP 6.6.1, with our DFT code for the band gap and the permittivities, and pydefect 0.10.1 for the correction", "known_error": "Seven anion vacancies' levels were 0.2 eV from measured ones on average."}, "notes": ["Only the nearest neighbours are listed, so longer bonds may be left out.", "In our tests on nine oxides of Zn, Cd or main-group metals, DD-RSH-CAM's gap was always wider than the measured one, by 0.7 eV on average. So this gap may be too wide, and levels may lie nearer one edge or both than is given.", "The remaining notes are on the crystal's structure and ground state.", "The measured crystal that matches it was made under high pressure, and may be only metastable at normal pressure.", "The gap in r²SCAN is typically 20 to 30% too narrow, by our tests."], "caution": "Some of these results are doubtful; see the notes after them.", "structure": {"cell": {"a": 9.8, "b": 9.204, "c": 5.294, "beta": 111.72}, "sites": [["Zn", "4e", 0, 0.109, 0.25], ["Zn", "4e", 0, 0.766, 0.25], ["Si", "8f", 0.1976, 0.4154, 0.2334], ["O", "8f", 0.1207, 0.2606, 0.1253], ["O", "8f", 0.1231, 0.0865, 0.644], ["O", "8f", 0.1448, 0.4735, 0.4737]], "relaxed_in": "r²SCAN", "starting_structure": "a measured one from the Crystallography Open Database"}, "values": {"host_band_gap_eV": 7.83, "stable_charges": [2, 0], "further_charges_may_be_stable": true, "transition_levels": [{"charges": "+2/0", "above_valence_band_eV": 4.9, "below_conduction_band_eV": 2.93}]}, "ground_state": {"method": "r²SCAN", "program": "our DFT code", "energy_above_hull_meV_per_atom": 28, "magnetic_order": "none"}, "notes_on_the_results": {"notes": ["From another starting structure this defect rearranged the whole cell, so a lower form exists, its energies are upper limits, and its levels may be wrong.", "Charges from +2 to 0 were calculated, in a supercell of 80 atoms whose images lie 9.8 Å apart. There, at one mean-value k-point, away from Γ, VASP relaxed ten defect structures with PBEsol, and then, with r²SCAN, the best at each charge that the defect held. A relaxation stops, often at its first step in the second functional, once it is predicted to gain under 4 meV more in the first or 8 meV in the second, and that gain is counted. One that runs out of steps may have up to 50 meV left. The size correction (after Kumagai and Oba) uses a static permittivity of 6.1 to 9.9 by axis. Of two sites it is on the one that is lowest at a charge of +2, by 0.07 eV in PBEsol. Its other charges were started only there, and on another site its levels may differ.", "VASP then ran DD-RSH-CAM on three of the defect's structures and on the perfect cell, with the atoms held. Those are the states that were stable in r²SCAN or might become so, and the hybrid hasn't tested any other charge. The valence-band top is the perfect cell's highest level, moved by r²SCAN's step from its k-point to the true top, and the gap of 7.8 eV is DD-RSH-CAM's by our DFT code. DD-RSH-CAM's share of exact exchange falls from 100% at short range to 33% at long range, which is the inverse of the crystal's electronic permittivity, and is half way between at 0.3 Å.", "As the Fermi level rises through the gap, the defect's charge goes from +2 to 0. (+2/0) lies 4.90 eV above the valence-band top and 2.93 eV below the conduction-band bottom. It takes more than one electron at once (negative U), and there the charge +1 lies 0.72 eV higher. No negative state was found to be stable in the gap.", "Counting from the valence-band top, the study from r²SCAN's energies, in HSE06's gap of 5.5 eV, has (+2/0) at 3.14 eV. That puts (+2/0) 2.41 eV below HSE06's conduction-band bottom.", "At a charge of +2, one Si atom nearby moves 1.1 Å away from the site, and then has 4 O at 1.58 to 1.80 Å. At a charge of 0, its nearest Si (at first 1.63 Å away) moves about 0.15 Å inwards.", "At a charge of 0, DD-RSH-CAM leaves a force of 0.8 eV/Å, net of any in the perfect cell, on an atom, so that state might gain up to some tenths of an eV by relaxing.", "It didn't settle on every site, so a lower one may have been missed. No run was made at a negative charge, since the search stops where PBEsol shows no level of the defect's own for more electrons, so such a state isn't ruled out."]}, "run_times": {"this_property": ["Our DFT code, r²SCAN DFPT permittivity and Born charges with their ground state (20 atoms, 45 k-points, further k-points of its own for the field's response): 31 s on 4 vCPUs (Intel Xeon 6975P-C).", "Our DFT code, RPA@r²SCAN dielectric matrix at one q-point with its ground state (20 atoms, 3 k-points, 925 empty bands, 150 eV screening cutoff): 18 s on 16 vCPUs (AMD EPYC).", "Our DFT code, DD-RSH-CAM single point (20 atoms, 24 k-points): 57 s on 16 vCPUs (AMD EPYC).", "Our DFT code, DD-RSH-CAM's screened stand-in single point with band energies (20 atoms, 24 k-points, bands at 1 k-point): 50 s on 16 vCPUs (AMD EPYC).", "Our DFT code, r²SCAN single point (20 atoms, 45 k-points): 14 s on 4 vCPUs (Intel Xeon Platinum 8259CL).", "Our DFT code, HSE06 single point with band energies (20 atoms, 24 k-points, bands at 1 k-point): 40 s on 16 vCPUs (AMD EPYC).", "Our DFT code, r²SCAN single point with band energies (20 atoms, 90 k-points, bands at 4 k-points): 15 s on 4 vCPUs (AMD EPYC).", "Our DFT code, r²SCAN DFPT Γ-point phonons, permittivity and Born charges with their ground state (20 atoms, 45 k-points, further k-points of its own for the field's response): 4 s on one H100 GPU.", "pydefect, finite-size charge corrections, 10 runs: 2 to 3 s each on 4 vCPUs, summing to 23 s.", "Its runs, timed or not, include those on the perfect crystal, and the semilocal search for the defect's structures."]}}